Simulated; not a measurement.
{"formula": "Ga7AlAs8", "space_group": "F-43m", "property": "core-level shift in X-ray photoemission", "of": {"line": "As 3d", "reference": "arsenic, in space group 166"}, "method": {"name": "r²SCAN without spin–orbit coupling, with a core electron taken out of one atom in a supercell of 64 atoms, and the valence electrons relaxed (ΔSCF). Our own script subtracts the reference crystal's result", "program": "VASP 6.6.1, with our DFT code and pydefect 0.10.1 for a charged supercell's images", "known_error": "In our tests on 31 lines of mostly covalent crystals with a gap and no oxygen or halogen, it missed the measured shifts by 0.3 eV on average, usually too high, and by about 0.9 in diamond, AlN and ZnS, while in ionic oxides most shifts were about 1 eV too high."}, "notes": ["The hole leaves the supercell charged. The screening part includes a correction of +0.16 eV for its periodic images, with the electrons' permittivity of 11.1 that our DFT code gives in r²SCAN.", "Counted from the valence band's top, as the known error's measurements of such crystals are too, a shift tells as much of that top as of the atom's charge. Counted from the Fermi level, as most spectra are, the line would lie higher by up to that top's real distance from the conduction band. The top is r²SCAN's, whose error differs between kinds of state, so a small shift between two crystals with unlike tops may be the functional's.", "The sites of As are numbered as the structure lists them, and a value without a site is the mean over its atoms.", "A positive shift is a higher binding energy than the reference's. The initial-state part is from the level's depth in the ground state, and the screening part is positive where the hole is screened less well than in the reference. Satellites, vibrations and surfaces are left out.", "The level's depth is from the crystal's own cell, and the screening part from two runs of the supercell with the same settings, with the hole and without. There the hole's atom is a species of its own, and the others may have softer PAW files.", "The reference was calculated at its measured structure."], "caution": "Some of these results are doubtful; see the notes after them.", "values": {"binding_energy_from_the_valence_band_top_eV": 40.4, "binding_energy_shift_eV": -1.3, "initial_state_part_eV": -1.63, "screening_part_eV": 0.33, "binding_energy_from_the_valence_band_top_by_site_eV": {"As1": 40.38, "As2": 40.42}, "binding_energy_shift_by_site_eV": {"As1": -1.32, "As2": -1.28}, "initial_state_part_by_site_eV": {"As1": -1.68, "As2": -1.57}, "screening_part_by_site_eV": {"As1": 0.36, "As2": 0.3}, "counted_from": "the valence band's top", "reference_counted_from": "the Fermi level"}, "structure": {"cell": {"a": 11.337}, "sites": [["Ga", "4a", 0, 0, 0], ["Ga", "24g", 0.0002, 0.25, 0.25], ["Al", "4b", 0.5, 0.5, 0.5], ["As", "16e", 0.3751, 0.3751, 0.3751], ["As", "16e", 0.875, 0.875, 0.875]], "relaxed_in": "r²SCAN", "starting_structure": "an ordered model of a disordered alloy, made by putting other elements into a structure from the Materials Project or the Crystallography Open Database and relaxing it with the learned potential PET-OMat"}, "ground_state": {"method": "r²SCAN", "program": "our DFT code", "energy_above_hull_meV_per_atom": 1, "magnetic_order": "none"}, "notes_on_the_results": {"notes": ["In the supercell of the reference, arsenic, the hole raises the Fermi level by 0.2 eV, so these energies may all be too low by up to that much.", "The remaining notes are on the crystal's structure and ground state.", "At its size, the gap in r²SCAN is typically 20 to 40% too narrow, by our tests, and can be under half the real one."]}, "run_times": {"this_property": ["Our DFT code, r²SCAN DFPT permittivity and Born charges with their ground state (16 atoms, 5×5×5 k-mesh, further k-points of its own for the field's response): 51 s on 16 vCPUs (AMD EPYC).", "pydefect, image-charge correction: 2 s on 4 vCPUs (AMD EPYC).", "Its runs, timed or not, include those on its reference."]}}